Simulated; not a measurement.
{"formula": "CaScZr2N4", "space_group": "Imma", "property": "relaxed structure and formation energy", "method": {"name": "r²SCAN", "program": "dft", "known_error": "On compounds other than oxides and halides in our tests, it missed measured formation enthalpies by 0.06 eV per atom and volumes by 1.6% on average. Its competing phases and elements may have used any of our builds. Put on one zero, their energies agreed within 0.13 meV per atom in nine of ten, but about one magnetic run in fifty ended in another state."}, "notes": ["A learned potential took the relaxation's first steps, and DFT finished it. No distortion of lower symmetry was looked for, except any that an order of spins or orbitals brings, so the crystal may be unstable against one.", "The hull is built from a list of measured and predicted phases of these elements, in the same method. Most of those were relaxed by a learned potential and then loosely by DFT, which in a few left the potential's cell as it was.", "In our tests the cohesive energies of 22 transition metals missed by 0.4 eV per atom on average, and a compound carries its elements' errors in proportion.", "The states at the Fermi level are averaged over about 0.1 eV.", "A label such as Zr1 counts that element's sites, in the structure's order.", "Our list of phases has no other structure of this formula, so none was compared."], "values": {"formation_energy_eV_per_atom": -1.904, "energy_above_hull_meV_per_atom": 32, "cohesive_energy_eV_per_atom": 6.49, "band_gap_eV": 0.0, "states_at_fermi_level_per_eV_per_atom": 0.16, "unenhanced_sommerfeld_coefficient_mJ_per_K2_per_mol_of_atoms": 0.37, "density_g_per_cm3": 5.41, "volume_Å3_per_atom": 12.41, "magnetic_order": "none", "dimensions_of_bonding": 3, "is_polar": false, "nearest_neighbours_Å": {"Zr–N": 2.23, "Sc–N": 2.33, "Ca–N": 2.39}, "neighbours": {"Ca": "6 N (2 at 2.39 and 4 at 2.41 Å) [CaN₆ octahedron, angles 85 to 95°]", "Sc": "6 N (4 at 2.33 and 2 at 2.35 Å), 6 Zr (2 at 3.26 and 4 at 3.27 Å), 4 Ca at 3.27 Å and 2 Sc at 3.29 Å [ScN₆ octahedron, angles 86 to 94°]", "Zr1": "6 N (2 at 2.29 and 4 at 2.31 Å), 2 Sc at 3.26 Å, 4 Ca at 3.27 Å and 6 Zr (4 at 3.27 and 2 at 3.29 Å) [ZrN₆ octahedron, angles 86 to 94°]", "Zr2": "6 N (4 at 2.23 and 2 at 2.24 Å), 6 Zr (2 at 3.26 and 4 at 3.27 Å), 4 Sc at 3.27 Å and 2 Ca at 3.29 Å [ZrN₆ octahedron, angles 86 to 94°]", "N1": "3 Zr (2 at 2.23 and 1 at 2.29 Å), 1 Sc at 2.35 Å and 2 Ca at 2.41 Å", "N2": "3 Zr (1 at 2.24 and 2 at 2.31 Å), 2 Sc at 2.33 Å and 1 Ca at 2.39 Å"}, "shortest_distances_of_other_pairs_Å": {"Ca–Ca": 3.26}, "lowest_mixture_of_other_formulas": [{"formula": "CaZrN2", "space_group": "R-3m", "share_of_atoms": 0.5, "formation_energy_eV_per_atom": -1.767, "structure_is_from": "the Materials Project"}, {"formula": "ScZrN2", "space_group": "P4/mmm", "share_of_atoms": 0.5, "formation_energy_eV_per_atom": -2.106, "structure_is_from": "OQMD"}], "energy_above_that_mixture_meV_per_atom": 32}, "structure": {"cell": {"a": 6.516, "b": 6.58, "c": 9.262}, "sites": [["Ca", "4c", 0.25, 0.25, 0.25], ["Sc", "4a", 0, 0, 0], ["Zr", "4b", 0, 0, 0.5], ["Zr", "4d", 0.25, 0.25, 0.75], ["N", "8h", 0, 0.019, 0.7469], ["N", "8i", 0.2476, 0.25, 0.5078]], "relaxed_in": "r²SCAN", "before_relaxation": {"source": "a calculated one from the Alexandria database", "space_group": "Imma", "cell": {"a": 6.553, "b": 6.618, "c": 9.312}, "sites": [["Ca", "4c", 0.25, 0.25, 0.25], ["Sc", "4a", 0, 0, 0], ["Zr", "4b", 0, 0, 0.5], ["Zr", "4d", 0.25, 0.25, 0.75], ["N", "8h", 0, 0.0179, 0.7476], ["N", "8i", 0.2484, 0.25, 0.5071]]}}, "notes_on_the_results": {"notes": ["Through its 6 N, Ca shares edges with 2 Ca, 4 Sc and 6 Zr, and corners with 6 Zr. Through its 6 N, Sc shares edges with 4 Ca, 2 Sc and 6 Zr, and corners with 6 Zr. Through its 6 N, Zr1 shares edges with 4 Ca, 2 Sc and 6 Zr, and corners with 6 Sc. Through its 6 N, Zr2 shares edges with 2 Ca, 4 Sc and 6 Zr, and corners with 6 Ca.", "The formation energy is relative to fcc Ca, hcp Sc (ferromagnetic in r²SCAN, unlike the real metal; the moments lower that metal by about 40 meV per Sc atom), ω-Zr (lower in r²SCAN than its usual form) and N₂ molecules.", "No lower state came from starting with parallel spins."]}, "run_times": {"relaxation_and_ground_state": ["The learned potential PET-MAD, first guess at the structure, which DFT may not use (16 atoms): 12 s on 4 vCPUs (Intel Xeon).", "r²SCAN single point, 2 runs (16 atoms): 14 s (48 k-points, spin-polarised) and 14 s (192 k-points, light settings) on 4 vCPUs (AMD EPYC).", "r²SCAN single point, 3 runs (16 atoms): from 10 s (192 k-points, spin-polarised, light settings) to 12 s (8×8×8 k-mesh) on 16 vCPUs (AMD EPYC), summing to 34 s.", "r²SCAN relaxation (16 atoms, 192 k-points, 5 steps): 12 s on 16 vCPUs (AMD EPYC).", "r²SCAN single point with band energies (16 atoms, 6×6×6 k-mesh, bands at 176 k-points): 16 s on 16 vCPUs (AMD EPYC).", "Together these used 19 vCPU-minutes."]}}